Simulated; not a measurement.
{"formula": "DyRhBi", "space_group": "P-62m", "property": "orbital make-up of the electronic states", "method": {"name": "r²SCAN, with Löwdin's projections of the states", "program": "our DFT code", "known_error": "In our tests on 61 crystals, our DFT code and VASP agreed within 0.05 eV on a centre and 1 point on a share nine times in ten, but another choice of orbitals often changes a share by 10 to 60% of itself, and typically moves a centre by 0.1 eV, or by 0.3 for an early metal's d and 0.7 for a metal's p."}, "notes": ["Our DFT code projects the states on free atoms' orbitals, made orthogonal by Löwdin's method, and our own script averages over energy, so counts and shares are approximate.", "A shell's centre is the mean energy of the middle 80% of its filled states, over all its element's atoms, and its marks are the means around their 10% and 90% points. Its count includes its share of the bonds, so a formally empty shell has one too.", "Energies are from the Fermi level, and states are counted down to −12 eV, or −17 for Dy 5d, Bi 6s and Bi 6p. A shell may have gaps between its marks, so its centre is a mean and needn't be a level. Weight in a distant band can pull a mark far out, and the centre too.", "Densities of states are of both spins, and are converged to about 5%, except beside narrow peaks and in dips. Those at the Fermi level are averaged over about 0.1 eV, so beside a steep edge they take in its tail.", "The rest of the states lies in shells that aren't named, such as most elements' outer s, or in no orbital, as between the atoms. Most metals' empty p shells aren't projected on, so their neighbours' counts and shares take in part of that weight.", "The d shell of Dy is wide enough to take in part of the neighbours' states, so its weight in the filled states and at the Fermi level can be too high.", "These states are calculated without spin–orbit coupling, which would split Bi 6p.", "The remaining notes are on the crystal's structure and ground state.", "A real form can lie above another if it is made at high pressure or temperature. DFT can also misrank two forms, as r²SCAN puts rutile above anatase, and hcp Co above bcc.", "Dy is calculated as trivalent, with its 4f electrons held in the core, so their moment and levels are left out. Its PAW file is pslibrary's, regenerated with an added f projector that was set by agreement with VASP.", "The ground state's values with spin–orbit coupling are our DFT code's without it, plus the changes that VASP finds in r²SCAN, since our DFT code can't add it with our PAW files that hold 4f electrons in the core."], "caution": "The crystal's structure or ground state is in some doubt; see the notes after the results.", "values": {"filled_shells": {"Dy 5d": {"electrons_per_atom": 2.1, "centre_eV": -2.67, "lower_mark_eV": null, "upper_mark_eV": -0.6}, "Rh 4d": {"electrons_per_atom": 8.5, "centre_eV": -2.42, "lower_mark_eV": -4.0, "upper_mark_eV": -1.2}, "Bi 6s": {"electrons_per_atom": 1.6, "centre_eV": -11.73, "lower_mark_eV": -12.6, "upper_mark_eV": -8.2}, "Bi 6p": {"electrons_per_atom": 3.4, "centre_eV": -3.58, "lower_mark_eV": -5.4, "upper_mark_eV": -1.0}}, "states_at_the_fermi_level_per_eV_per_atom": 0.5, "mean_states_per_eV_per_atom_in_ranges_from_the_fermi_level": {"−1.5 to 0 eV": 0.61, "−0.3 to 0 eV": 0.43, "0 to 0.3 eV": 0.41, "0 to 1.5 eV": 0.48}, "shares_at_the_fermi_level_percent": {"Rh 4d": 38, "Dy 5d": 25, "Bi 6p": 19, "Bi 6s": 5, "the rest": 14}, "states_at_the_fermi_level_per_eV_per_atom_of_its_element": {"Dy 5d": 0.36, "Rh 4d": 0.56, "Bi 6s": 0.072, "Bi 6p": 0.28}}, "structure": {"cell": {"a": 7.603, "c": 3.966}, "sites": [["Dy", "3f", 0.3985, 0, 0], ["Rh", "1a", 0, 0, 0], ["Rh", "2d", "1/3", "2/3", 0.5], ["Bi", "3g", 0.733, 0, 0.5]], "relaxed_in": "r²SCAN", "starting_structure": "a calculated one from the Materials Project"}, "ground_state": {"method": "r²SCAN", "program": "our DFT code", "energy_above_hull_meV_per_atom": 20, "magnetic_order_without_4f_moments": "none"}, "notes_on_the_results": {"notes": ["Part of Dy 5d lies far down, among the s bands, which pull its lower mark down to −7.3 eV, so that isn't given as a value.", "Within 1.5 eV of the Fermi level the density of states, per eV and atom and averaged over about 0.1 eV, is highest (1.00) at −1.35 eV. Within 1.5 eV of the Fermi level it is lowest (0.31) at −0.35 eV.", "The remaining notes are on the crystal's structure and ground state.", "The crystal lies 20 meV per atom above another structure of this formula, one from our own calculations in space group F-43m."]}, "run_times": {"this_property": ["Our DFT code, r²SCAN single point with density of states (9 atoms, 324 k-points, 1,700-point k-mesh for the density of states): 28 s on 16 vCPUs (AMD EPYC)."]}}